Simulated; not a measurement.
{"formula": "NaNbO2F2", "space_group": "P2_1/c", "property": "Seebeck coefficient against doping and temperature", "of": {"carriers": "electrons"}, "method": {"name": "Boltzmann equation at a constant relaxation time, on r²SCAN's bands with spin–orbit coupling", "program": "The DFT code and BoltzTraP2 26.3.1", "known_error": "In our only tests with gaps over 1 eV in r²SCAN, on three oxides and TiCoSb, whose gaps reach 2.2 eV, it fell short of all 14 measured coefficients, typically by a third."}, "notes": ["BoltzTraP2 interpolated the bands from 229 k-points that symmetry leaves distinct, and misses further points near the edges by about 1 meV.", "Each mass is that of one parabolic band with as many electrons and the same conductivity or Seebeck coefficient.", "While one sign of carrier conducts, the coefficient depends on how the relaxation time changes with energy, and not on its length. The second set of values has scattering in proportion to the density of states, which in doped crystals missed measurements by more, nearly always falling short, and sometimes had the wrong sign.", "Doping only moves the Fermi level in the static crystal's bands, which is crude at 10²¹ per cm³. Phonon drag and polarons are left out, and whether the crystal can be so doped or so heated isn't calculated.", "The remaining notes are on the crystal's structure and ground state.", "In a wide-gap oxide of Ti, V, Nb, Ta, Mo or W, the gap in r²SCAN is typically 0 to 15% below the measured edge of absorption, by our tests."], "caution": "Some of these results are doubtful; see the notes after them.", "structure": {"cell": {"a": 7.939, "b": 5.383, "c": 7.599, "beta": 101.64}, "sites": [["Na", "4e", 0.1444, 0.2239, 0.3748], ["Nb", "4e", 0.3447, 0.7309, 0.1789], ["O", "4e", 0.3224, 0.648, 0.9435], ["O", "4e", 0.4549, 0.0671, 0.7906], ["F", "4e", 0.1198, 0.5576, 0.1886], ["F", "4e", 0.1903, 0.0267, 0.1176]], "relaxed_in": "r²SCAN", "starting_structure": "a calculated one from the Materials Project"}, "values": {"net_doping_per_cm3": [1e+18, 1e+19, 1e+20, 1e+21], "seebeck_coefficient_microvolt_per_K": {"300 K": [-745, -546, -348, -145], "600 K": [-783, -585, -386, -183], "900 K": [-809, -611, -412, -212]}, "seebeck_coefficient_with_scattering_by_density_of_states_microvolt_per_K": {"300 K": [-755, -557, -360, -168], "600 K": [-792, -594, -395, -189], "900 K": [-810, -611, -412, -209]}, "seebeck_coefficient_by_axis_microvolt_per_K": {"best conducting": {"300 K": [-746, -547, -348, -145], "600 K": [-778, -580, -381, -176], "900 K": [-795, -597, -398, -195]}, "second": {"300 K": [-693, -496, -299, -137], "600 K": [-985, -788, -592, -409], "900 K": [-998, -800, -600, -392]}, "third": {"300 K": [-673, -475, -276, -73], "600 K": [-730, -532, -334, -139], "900 K": [-778, -580, -382, -192]}}, "conductivity_over_relaxation_time_1e18_per_ohm_m_s": {"300 K": [0.01, 0.1, 1.0, 9.9], "600 K": [0.0094, 0.094, 0.93, 9.1], "900 K": [0.0086, 0.086, 0.86, 8.3]}, "conductivity_over_relaxation_time_by_axis_1e18_per_ohm_m_s": {"best conducting": {"300 K": [0.029, 0.29, 2.9, 29], "600 K": [0.027, 0.27, 2.7, 26], "900 K": [0.024, 0.24, 2.4, 23]}, "second": {"300 K": [0.00042, 0.0042, 0.04, 0.27], "600 K": [0.00073, 0.0074, 0.075, 0.9], "900 K": [0.0018, 0.018, 0.18, 2.1]}, "third": {"300 K": [0.00016, 0.0016, 0.016, 0.1], "600 K": [9.2e-05, 0.00091, 0.0089, 0.07], "900 K": [6.9e-05, 0.00069, 0.0068, 0.059]}}, "fermi_level_above_the_conduction_band_bottom_eV": {"300 K": [-0.17, -0.11, -0.05, 0.03], "600 K": [-0.37, -0.25, -0.13, 0.0], "900 K": [-0.59, -0.41, -0.23, -0.04]}, "conductivity_mass_in_electron_masses": {"300 K": [2.8, 2.8, 2.8, 2.8], "600 K": [3.0, 3.0, 3.0, 3.1], "900 K": [3.3, 3.3, 3.3, 3.4]}, "seebeck_mass_in_electron_masses": {"300 K": [7.0, 7.0, 6.9, 5.8], "600 K": [4.7, 4.7, 4.7, 4.2], "900 K": [3.8, 3.8, 3.8, 3.5]}, "highest_power_factor_over_relaxation_time_1e10_W_per_m_K2_s": {"300 K": 22, "600 K": 31, "900 K": 37}, "doping_at_that_power_factor_per_cm3": {"300 K": 7e+20, "600 K": 1e+21, "900 K": 1e+21}, "seebeck_coefficient_at_that_power_factor_microvolt_per_K": {"300 K": -183, "600 K": -187, "900 K": -212}, "gap_of_these_bands_eV": 3.9}, "ground_state": {"method": "r²SCAN", "program": "dft", "energy_above_hull_meV_per_atom": 0, "magnetic_order": "none"}, "notes_on_the_results": {"notes": ["The bands have a gap of 3.90 eV, against a gap of 3.90 eV without spin–orbit coupling.", "Within 0.3 eV of their bottom, the conduction bands have minima at the zone-boundary point k = (0.5, 0, 0) (one valley), at the zone-boundary point k = (0.5, 0, −0.5) (one valley, 0.02 eV higher), at Γ (one valley, 0.19 eV higher) and at the zone-boundary point k = (0.5, 0.5, 0) (one valley, 0.27 eV higher). Here k is in the reciprocal axes of the conventional cell. Valleys with a barrier of under 15 meV between them count as one.", "The values without an axis are for grains of all orientations side by side. In so low a symmetry the axes are the conductivity's principal ones, which are found anew at each doping and temperature. It can conduct under 5% as well along the second and along the third as it does at best, so the coefficient there is of little use.", "The highest power factor is sought among the dopings of 10¹⁷ to 10²¹ per cm³ that give the coefficient the carriers' own sign, and leave the Fermi level within 0.5 eV of the gap. At 900 K it is still rising at one of those limits."]}, "run_times": {"this_property": ["r²SCAN+SOC single point with band energies, 3 runs (24 atoms, 32 k-points): from 42 s (bands at 115 k-points) to 56 s (bands at 39 k-points) on 16 vCPUs, summing to 2.4 min.", "BoltzTraP2, band interpolation and Boltzmann transport (24 atoms, 18 bands, 229 irreducible k-points): 6 s on 4 vCPUs (AMD EPYC).", "BoltzTraP2, band interpolation and search for valleys (24 atoms, 18 bands, 229 irreducible k-points): 3 s on 4 vCPUs (AMD EPYC).", "Together these used 38 vCPU-minutes."]}}